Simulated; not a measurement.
{"formula": "PbCeOS2", "space_group": "P4/nmm", "property": "magnetic ground state among collinear orders", "method": {"name": "r²SCAN", "program": "dft", "known_error": "On compounds of Ce, Yb and the actinides in our tests, it told rightly whether a magnet has a net moment or is an antiferromagnet in 29 of 41, and gave moments to 30 of 43 that have no magnetic order. Its competing phases and elements may have used any of our builds. Put on one zero, their energies agreed within 0.13 meV per atom in nine of ten, but about one magnetic run in fifty ended in another state."}, "notes": ["The moments are spins alone, and a site's is that within a sphere whose radius is about 0.4 of its atom's shortest bond.", "The values with spin–orbit coupling rest on a further run, with no atom moved and the spins started along c. All the others leave it out.", "r²SCAN leaves the 4f electron of trivalent Ce at the Fermi level, which can make an insulator a metal. A partly filled 4f shell has several states in r²SCAN, and a calculation can end in one that is up to 0.1 eV per atom above the lowest.", "r²SCAN can give a metal moments that are too large, or that the real one lacks, and can choose the wrong order.", "The moment on Ce is the spin alone, without the orbital moment, which opposes the spin and is usually larger."], "caution": "Some of these results are doubtful; see the notes after them.", "values": {"magnetic_order": "antiferromagnetic", "kind_of_order_is_decided_in_this_method": false, "net_moment_μB_per_formula_unit": 0.0, "site_moments_μB": {"Ce": [0.47, -0.47], "O": [0.04, -0.04, 0.0]}, "with_spin_orbit": {"sizes_of_spin_moments_μB": {"Ce": 0.4}}, "without_it_on_the_same_k_points": {"sizes_of_spin_moments_μB": {"Ce": 0.47}}, "list_of_orders_from_another_structure_or_filling": [{"order": "the ground state's order (spins opposed in 1/4 of the Ce–Ce pairs at 3.76 Å, half at 5.60 Å and 3/4 at 11.42 Å)", "energy_meV_per_magnetic_atom": -35}, {"order": "spins opposed in half of the Ce–Ce pairs at 3.76 Å, all at 5.60 Å and half at 11.42 Å", "energy_meV_per_magnetic_atom": -26}, {"order": "spins opposed in half of the Ce–Ce pairs at 3.76 Å, none at 5.60 Å and half at 11.42 Å", "energy_meV_per_magnetic_atom": -15.9}, {"order": "spins opposed in all of the Ce–Ce pairs at 3.76 Å, none at 5.60 Å and none at 11.42 Å", "energy_meV_per_magnetic_atom": -5.4}, {"order": "parallel spins", "energy_meV_per_magnetic_atom": 0}]}, "structure": {"origin_choice": 2, "cell": {"a": 3.95, "c": 13.786}, "sites": [["Pb", "2c", 0.25, 0.25, 0.3799], ["Ce", "2c", 0.25, 0.25, 0.9086], ["O", "2a", 0.75, 0.25, 0], ["S", "2c", 0.25, 0.25, 0.1813], ["S", "2c", 0.25, 0.25, 0.6103]], "relaxed_in": "r²SCAN", "starting_structure": "a calculated one from the Alexandria database"}, "ground_state": {"method": "r²SCAN", "program": "dft", "energy_above_hull_meV_per_atom": 58}, "notes_on_the_results": {"notes": ["A second start reached a lower form with another magnetic state, so the kind of order isn't decided.", "By their coarse meshes of k-points, the list's energies can be several meV off.", "Started from a learned potential's guess instead, DFT relaxes the crystal into another form, with space group P4/nmm and 20.61 Å³ per atom, which is 5 meV per atom lower, and which the energy above the hull doesn't count. That form has no moments.", "The magnetic order is undecided, since the lowest states are too close to rank with confidence. One of them has a net moment of 0.4 μB per formula unit, and the values are for another. Spins are opposed in 1/4 of the Ce–Ce pairs at 3.76 Å and in half at 3.95 Å.", "This is the lowest state found from 12 collinear starts. The list's distances and energies, per Ce, are from rougher runs with fewer k-points, on the structure to which parallel spins first relaxed. With the two compared states relaxed and with the full k-points, this state lies 0.1 meV per Ce below parallel spins. The list leaves out further states, from −5.4 up.", "Parallel spins gain 37 meV per Ce on leaving the crystal's symmetry, under which the electrons share a degenerate level's orbitals equally. That comes from filling some of those orbitals rather than others, together with the distortion, and mostly from the filling if the atoms hardly move. The comparison of the orders allows for it.", "Spin–orbit coupling, which the search of orders leaves out, splits an f shell's levels by itself, so the real crystal may gain nothing by distorting.", "The list is from before parallel spins gained 37 meV per Ce, so its differences hold much of that gain, and aren't couplings of the spins."]}}